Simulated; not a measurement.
{"material": "amorphous Be₀.₈Y₀.₂O₁.₁ on GaAs", "family": "amorphous insulators on silicon, germanium and other cubic channels", "design": {"channel": "GaAs", "host": "Be", "guest": "Y", "share": 0.2, "nitrogen": 0}, "what": "one cell of amorphous Be₀.₈Y₀.₂O₁.₁", "formula": "Be48Y12O66", "method": "Quenched from the melt with the learned potential PET-MAD, which also gave the vibrations, and relaxed with its cell in r²SCAN (our DFT code). The gap with vibrations is from one snapshot, so its difference from the gap at rest is noisy. A gap is at Γ. It passes over one filled level for every 20 anions, and up to as many empty ones that are spread over fewer than ten atoms. The optical permittivity is from r²SCAN in VASP.", "check_against_measurements": {"summary": "This method failed its check, against internal photoemission from one group on 12 channels and photoemission from seven groups on silicon. Between channels, a change in the insulator's conduction edge over the channel's valence edge was 0.68 eV off (root mean square), where 0.5 was allowed and predicting no change gives 0.70. A change of insulator was 0.69 eV off for electrons, against 0.64, and 0.87 for holes, against 0.92. Without silica, both were about twice as far off as predicting no change. Against internal photoemission, the conduction edges of insulators other than silica lay 0.5 eV too low on silicon, on average, and 0.5 eV too high on germanium. Barriers for holes were 0.7 eV too high on average, and Al₂O₃'s and HfO₂'s on silicon 0.9 to 2.3 eV too high. Nine of the alloy channels weren't compared, SiGe among them. The channel's gap, which the barrier for electrons subtracts, is unchecked, as are the density, the permittivity and the bonds.", "properties": {}}, "caveats": ["By our own rule, a cell is partly crystallised if its cations' strongest Bragg peak is over half a perfect crystal's. Glassy ones have 0.15 to 0.4 of it, and some lie between.", "The hybrid's gaps of these glasses can miss those of real films by about 2 eV either way. Silica's is 9.9 eV against a measured 8.9 (Afanas'ev and Stesmans, 2000)."], "quench_ps": 15.3, "partly_crystallised": false, "density_g_cm3": 3.439, "optical_permittivity_zz": 3.089, "gap_ev": {"r2scan": 5.33, "hse06": 6.404, "dielectric_dependent_pbe0": 7.862, "dielectric_dependent_pbe0_with_vibrations": 7.465}, "cations": {"Be": {"anions_around": 3.604, "median_bond_angstrom": 1.602}, "Y": {"anions_around": 7.167, "median_bond_angstrom": 2.327}}, "largest_force_left_ev_angstrom": 0.032, "structure_from_learned_potential": {"lattice_angstrom": [[10.74, 0.0, 0.0], [0.0, 10.74, 0.0], [0.0, 0.0, 10.74]], "sites_fractional": [["Be", 0.7023, 0.8106, 0.8495], ["O", 0.7181, 0.4946, 0.0361], ["O", 0.9965, 0.5858, 0.6911], ["O", 0.799, 0.1071, 0.9872], ["O", 0.4313, 0.0172, 0.6985], ["Be", 0.1405, 0.9682, 0.3068], ["Y", 0.0518, 0.4094, 0.3374], ["Be", 0.188, 0.7316, 0.0126], ["O", 0.2623, 0.6122, 0.0546], ["Be", 0.5524, 0.9574, 0.769], ["Be", 0.6195, 0.9242, 0.2338], ["O", 0.5074, 0.1827, 0.9283], ["O", 0.7959, 0.2366, 0.643], ["Be", 0.8351, 0.7949, 0.2226], ["O", 0.8329, 0.7143, 0.5497], ["Be", 0.6903, 0.6432, 0.0481], ["Be", 0.2142, 0.5391, 0.9306], ["O", 0.1455, 0.4138, 0.9484], ["Be", 0.1014, 0.1591, 0.1824], ["Be", 0.3564, 0.1671, 0.4454], ["Be", 0.7801, 0.9534, 0.0418], ["Be", 0.3452, 0.1587, 0.193], ["O", 0.0375, 0.1959, 0.9342], ["Y", 0.3013, 0.4031, 0.6166], ["Be", 0.7341, 0.3616, 0.3205], ["O", 0.2733, 0.0992, 0.5466], ["O", 0.5922, 0.3854, 0.3758], ["Be", 0.8152, 0.5292, 0.1638], ["Be", 0.7955, 0.3283, 0.5337], ["O", 0.5018, 0.447, 0.9618], ["Be", 0.9508, 0.7039, 0.4355], ["O", 0.3213, 0.4915, 0.8251], ["Y", 0.6186, 0.1526, 0.1049], ["O", 0.8448, 0.2941, 0.4023], ["O", 0.3493, 0.4783, 0.2394], ["O", 0.2067, 0.249, 0.2232], ["O", 0.8221, 0.68, 0.1163], ["Be", 0.0563, 0.7034, 0.2277], ["Be", 0.0144, 0.9146, 0.0845], ["Y", 0.6643, 0.8339, 0.5127], ["Y", 0.5493, 0.4565, 0.1748], ["O", 0.7411, 0.5117, 0.2914], ["Y", 0.8496, 0.0788, 0.3443], ["Be", 0.04, 0.6909, 0.8083], ["Be", 0.0378, 0.3353, 0.9031], ["O", 0.959, 0.1917, 0.1643], ["O", 0.6372, 0.7153, 0.9294], ["O", 0.0558, 0.755, 0.0873], ["O", 0.4741, 0.9345, 0.466], ["O", 0.2469, 0.879, 0.3364], ["O", 0.384, 0.0835, 0.315], ["O", 0.1243, 0.0091, 0.1628], ["Be", 0.6455, 0.4404, 0.9228], ["Be", 0.585, 0.7286, 0.285], ["O", 0.9347, 0.44, 0.1721], ["O", 0.0443, 0.0325, 0.3901], ["O", 0.058, 0.7627, 0.5186], ["O", 0.9975, 0.817, 0.7416], ["Y", 0.2502, 0.7175, 0.4618], ["O", 0.283, 0.6046, 0.6216], ["Be", 0.9627, 0.7295, 0.6297], ["O", 0.9428, 0.6309, 0.9031], ["Be", 0.6204, 0.4595, 0.6697], ["Be", 0.5037, 0.3179, 0.4684], ["Be", 0.3337, 0.34, 0.2761], ["O", 0.4739, 0.9415, 0.9008], ["Be", 0.4604, 0.5327, 0.8489], ["Y", 0.0841, 0.9684, 0.5809], ["O", 0.735, 0.2902, 0.1875], ["Be", 0.8751, 0.3127, 0.161], ["O", 0.2688, 0.8661, 0.6027], ["O", 0.5109, 0.3818, 0.6062], ["O", 0.5784, 0.6565, 0.1541], ["O", 0.6767, 0.0529, 0.7547], ["O", 0.637, 0.0585, 0.3004], ["O", 0.9248, 0.3825, 0.8219], ["O", 0.7091, 0.8239, 0.3008], ["Be", 0.3717, 0.9735, 0.5691], ["O", 0.4111, 0.706, 0.8331], ["Be", 0.2374, 0.9785, 0.077], ["Be", 0.8286, 0.5715, 0.5301], ["Be", 0.9383, 0.5226, 0.8127], ["Be", 0.8031, 0.0837, 0.6516], ["O", 0.331, 0.2466, 0.7529], ["O", 0.1774, 0.6823, 0.8547], ["O", 0.7388, 0.4676, 0.5645], ["Be", 0.9356, 0.1443, 0.0216], ["Be", 0.6424, 0.5267, 0.4031], ["O", 0.2675, 0.8546, 0.018], ["Be", 0.9393, 0.9123, 0.8355], ["O", 0.4385, 0.2709, 0.1662], ["O", 0.1718, 0.0516, 0.762], ["Be", 0.0356, 0.5084, 0.5746], ["O", 0.678, 0.3641, 0.8023], ["O", 0.3512, 0.3148, 0.4222], ["O", 0.5774, 0.6564, 0.4161], ["Be", 0.3883, 0.9288, 0.332], ["Be", 0.5531, 0.7001, 0.7912], ["O", 0.805, 0.0017, 0.5279], ["Be", 0.2547, 0.5657, 0.1879], ["O", 0.5675, 0.5642, 0.7511], ["O", 0.8031, 0.8945, 0.899], ["Be", 0.2985, 0.6271, 0.764], ["O", 0.3316, 0.0848, 0.0569], ["Y", 0.3364, 0.3135, 0.9539], ["Be", 0.2813, 0.1242, 0.6931], ["Y", 0.4727, 0.7927, 0.0444], ["Be", 0.7875, 0.0423, 0.851], ["Y", 0.5453, 0.2074, 0.7135], ["Y", 0.2911, 0.8802, 0.8067], ["O", 0.0286, 0.9608, 0.945], ["Be", 0.9364, 0.6853, 0.0306], ["O", 0.6172, 0.8222, 0.7276], ["O", 0.6396, 0.9457, 0.0883], ["Be", 0.8087, 0.3204, 0.7632], ["Be", 0.5259, 0.069, 0.3979], ["O", 0.9165, 0.0482, 0.759], ["O", 0.8791, 0.9262, 0.1488], ["O", 0.4821, 0.8517, 0.2453], ["Be", 0.0528, 0.0781, 0.8495], ["O", 0.1489, 0.6051, 0.2816], ["O", 0.9498, 0.7527, 0.3038], ["O", 0.1141, 0.3999, 0.5364], ["O", 0.5138, 0.1723, 0.498], ["O", 0.9529, 0.5478, 0.458], ["Be", 0.4354, 0.0652, 0.955]]}, "structure_after_r2scan": {"lattice_angstrom": [[10.472, -0.012, 0.063], [-0.012, 11.043, -0.177], [0.063, -0.177, 10.675]], "sites_fractional": [["Be", 0.7063, 0.808, 0.8487], ["O", 0.7172, 0.4961, 0.036], ["O", 0.9989, 0.5854, 0.6859], ["O", 0.7974, 0.1041, 0.9915], ["O", 0.435, 0.0217, 0.6988], ["Be", 0.1373, 0.9704, 0.3088], ["Y", 0.0876, 0.4302, 0.3194], ["Be", 0.1914, 0.732, 0.0093], ["O", 0.2756, 0.6193, 0.0516], ["Be", 0.555, 0.9571, 0.7683], ["Be", 0.6176, 0.9221, 0.2331], ["O", 0.5085, 0.1784, 0.9289], ["O", 0.8063, 0.2291, 0.6419], ["Be", 0.8331, 0.7956, 0.2233], ["O", 0.8306, 0.7069, 0.5467], ["Be", 0.6884, 0.6411, 0.0482], ["Be", 0.2213, 0.5392, 0.9315], ["O", 0.1499, 0.4167, 0.9573], ["Be", 0.0928, 0.1522, 0.197], ["Be", 0.3556, 0.1666, 0.4444], ["Be", 0.7778, 0.9509, 0.0433], ["Be", 0.3384, 0.1548, 0.1921], ["O", 0.0361, 0.2, 0.938], ["Y", 0.2986, 0.4041, 0.6206], ["Be", 0.7205, 0.371, 0.3271], ["O", 0.2759, 0.0969, 0.5463], ["O", 0.5756, 0.4019, 0.3772], ["Be", 0.816, 0.5306, 0.1686], ["Be", 0.8003, 0.3247, 0.5381], ["O", 0.4999, 0.4311, 0.9586], ["Be", 0.9545, 0.702, 0.4324], ["O", 0.3229, 0.4972, 0.8213], ["Y", 0.6156, 0.1493, 0.1096], ["O", 0.8231, 0.2915, 0.4003], ["O", 0.3188, 0.462, 0.2335], ["O", 0.2037, 0.2396, 0.2261], ["O", 0.8215, 0.6762, 0.1202], ["Be", 0.0633, 0.7192, 0.2283], ["Be", 0.0129, 0.9148, 0.0834], ["Y", 0.6682, 0.8346, 0.5134], ["Y", 0.5455, 0.454, 0.1673], ["O", 0.7327, 0.5193, 0.2954], ["Y", 0.8452, 0.0881, 0.3566], ["Be", 0.0388, 0.6883, 0.8077], ["Be", 0.0397, 0.3378, 0.9086], ["O", 0.9502, 0.1911, 0.1734], ["O", 0.6418, 0.7149, 0.9292], ["O", 0.0567, 0.7559, 0.085], ["O", 0.4782, 0.9411, 0.463], ["O", 0.2407, 0.8841, 0.3455], ["O", 0.3834, 0.0821, 0.3111], ["O", 0.1204, 0.0078, 0.1667], ["Be", 0.6506, 0.4339, 0.9232], ["Be", 0.571, 0.733, 0.2804], ["O", 0.9345, 0.438, 0.1803], ["O", 0.0434, 0.0412, 0.3932], ["O", 0.0624, 0.761, 0.5181], ["O", 0.9993, 0.812, 0.7439], ["Y", 0.2686, 0.7217, 0.463], ["O", 0.2847, 0.6027, 0.6167], ["Be", 0.9656, 0.7264, 0.6279], ["O", 0.939, 0.6279, 0.9006], ["Be", 0.63, 0.4533, 0.6754], ["Be", 0.5019, 0.3196, 0.4705], ["Be", 0.3335, 0.3294, 0.2759], ["O", 0.4741, 0.9418, 0.8984], ["Be", 0.4657, 0.5117, 0.8467], ["Y", 0.0866, 0.9651, 0.576], ["O", 0.7206, 0.3023, 0.1865], ["Be", 0.8699, 0.3142, 0.1806], ["O", 0.2753, 0.8685, 0.6024], ["O", 0.5141, 0.3786, 0.6119], ["O", 0.5661, 0.6524, 0.151], ["O", 0.6798, 0.0511, 0.7554], ["O", 0.6414, 0.0553, 0.299], ["O", 0.936, 0.3841, 0.8176], ["O", 0.7013, 0.8203, 0.2996], ["Be", 0.375, 0.9771, 0.5693], ["O", 0.4101, 0.7176, 0.8206], ["Be", 0.2302, 0.98, 0.0707], ["Be", 0.8315, 0.5652, 0.5248], ["Be", 0.941, 0.5215, 0.8063], ["Be", 0.8064, 0.0791, 0.6565], ["O", 0.3286, 0.2483, 0.7541], ["O", 0.1773, 0.6803, 0.8569], ["O", 0.7568, 0.4596, 0.5813], ["Be", 0.9313, 0.1528, 0.0279], ["Be", 0.6187, 0.5415, 0.3912], ["O", 0.2672, 0.8558, 0.0187], ["Be", 0.9452, 0.9108, 0.8369], ["O", 0.4358, 0.2673, 0.1687], ["O", 0.1735, 0.0529, 0.7618], ["Be", 0.039, 0.5126, 0.5638], ["O", 0.6846, 0.3583, 0.8031], ["O", 0.3485, 0.3102, 0.4236], ["O", 0.5492, 0.6639, 0.4115], ["Be", 0.384, 0.9328, 0.3313], ["Be", 0.5544, 0.696, 0.7899], ["O", 0.8066, 0.9956, 0.532], ["Be", 0.2602, 0.5741, 0.1829], ["O", 0.5737, 0.5582, 0.7596], ["O", 0.8046, 0.8961, 0.8996], ["Be", 0.3028, 0.63, 0.7613], ["O", 0.3248, 0.086, 0.0509], ["Y", 0.3293, 0.3014, 0.9599], ["Be", 0.283, 0.1245, 0.6943], ["Y", 0.4716, 0.7942, 0.0391], ["Be", 0.7892, 0.0384, 0.8539], ["Y", 0.5487, 0.2052, 0.7135], ["Y", 0.2866, 0.8809, 0.8063], ["O", 0.038, 0.9617, 0.9453], ["Be", 0.9361, 0.683, 0.0303], ["O", 0.6216, 0.8192, 0.727], ["O", 0.6344, 0.9436, 0.0879], ["Be", 0.819, 0.3182, 0.76], ["Be", 0.5289, 0.0686, 0.3979], ["O", 0.9209, 0.0435, 0.762], ["O", 0.8761, 0.9214, 0.1479], ["O", 0.4748, 0.8517, 0.2426], ["Be", 0.0536, 0.0797, 0.8513], ["O", 0.1603, 0.6267, 0.2793], ["O", 0.9502, 0.7603, 0.3059], ["O", 0.1172, 0.4046, 0.5234], ["O", 0.5192, 0.1767, 0.4934], ["O", 0.9598, 0.5509, 0.4464], ["Be", 0.4346, 0.0639, 0.9505]]}, "run_times": ["r²SCAN and HSE06 on the channel's crystal in our DFT code (8 atoms): 46 s on 16 vCPUs (Intel Xeon).", "melt, quench and vibrations of the glass with PET-MAD, 6 runs (126 atoms): 1,318 to 4,659 s each on 4 vCPUs (AMD EPYC, Intel Xeon).", "r²SCAN relaxation of the glass in our DFT code, 6 runs (126 atoms): 101 to 212 s each on 16 vCPUs (AMD EPYC, Intel Xeon).", "levels of the glass in our DFT code, once with HSE06 and twice with dielectric-dependent PBE0, 6 runs (126 atoms): 163 to 293 s each on 16 vCPUs (AMD EPYC, Intel Xeon).", "melt and quench of the insulator on the channel with PET-MAD, 10 runs (268 atoms): 746 to 2,646 s each on 16 vCPUs (AMD EPYC, Intel Xeon).", "r²SCAN relaxation of the stack in our DFT code, 10 runs (268 atoms): 151 to 415 s each on 16 vCPUs (AMD EPYC, Intel Xeon)."]}